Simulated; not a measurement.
{"formula": "TmCoO3", "space_group": "Pnma", "property": "phonon spectrum", "method": {"name": "harmonic phonons by finite displacements in r²SCAN+U", "program": "Our DFT code for the forces and phonopy 4.13 for the interpolation, with our own scripts for the force constants and sums", "known_error": "In our tests of r²SCAN on insulators without moments, the highest optical frequency at Γ, without any longitudinal shift, was typically 1.3% from the measured one (91 crystals) and the entropy at 298 K 1.2% (62), with nine in ten within about 6 and 4%, but one soft polar mode was 30% too low."}, "notes": ["The force constants are from frozen waves at 8 distinct wavevectors, on a superlattice that is at least 10 Å across.", "The LO–TO splitting is from Born charges and ε∞ found by perturbation theory in our DFT code with r²SCAN+U.", "The optical frequencies at Γ are without the shift of the longitudinal modes.", "The sums over the modes are given whether or not the crystal survives to each temperature, and leave out anharmonicity and thermal expansion.", "The sums also lack the part of the 4f electrons that are held in the core.", "An instability between the calculated wavevectors could be missed, as could a weak one to a uniform strain.", "The Debye temperature is that of a Debye spectrum with the same mean frequency, and can lie far from the usual one, which rests on the sound waves.", "The dispersion's lines are in the reciprocal axes of the conventional cell, and run from Γ up to the wave that doubles the primitive cell. A point with * is interpolated, which is least sure for the lowest branches, and can make a real mode imaginary. At ζ = 0 the longitudinal modes have their shift for that direction.", "Wavevectors q are in the reciprocal axes of the conventional cell.", "Our tests of these vibrations against measurement had no crystal with a partly filled 4f shell in the core.", "The remaining notes are on the crystal's structure and ground state.", "Tm is calculated as trivalent, with its 4f electrons held in the core, so their moment and levels are left out. Its PAW file is pslibrary's, regenerated with an added f projector that was set by agreement with VASP.", "Tm's empty 4f level may really lie below the conduction band, and narrow the gap.", "In a compound of low-spin Fe, Co or Ni without moments, the gap in r²SCAN+U can be too wide as well as too narrow."], "values": {"has_imaginary_modes": false, "highest_frequency_cm-1": 702, "optical_frequencies_at_gamma_cm-1": [93, 110, 115, 129, 139, 145, 148, 159, 174, 189, 190, 198, 217, 219, 258, 293, 298, 308, 312, 323, 326, 343, 344, 352, 354, 359, 365, 374, 379, 392, 429, 446, 453, 459, 481, 518, 533, 535, 537, 540, 543, 549, 554, 559, 569, 580, 580, 581, 592, 596, 599, 603, 605, 611, 659, 676, 686], "highest_longitudinal_frequency_at_gamma_cm-1": 702, "frequencies_at_zone_boundary_cm-1": {"q = (0, 1/2, 0)": [70, 70, 82, 82, 119, 119, 122, 122, 142, 142, 159, 159, 192, 192, 215, 215, 255, 255, 298, 298, 305, 305, 310, 310, 339, 339, 348, 348, 374, 374, 380, 380, 433, 433, 457, 457, 457, 457, 531, 531, 534, 534, 544, 544, 556, 556, 563, 563, 582, 582, 582, 582, 594, 594, 605, 605, 681, 681, 692, 692], "q = (1/2, 0, 1/2)": [87, 87, 100, 100, 111, 111, 114, 114, 136, 136, 173, 173, 204, 204, 224, 224, 262, 262, 274, 274, 285, 285, 288, 288, 318, 318, 338, 338, 387, 387, 394, 394, 426, 426, 468, 468, 476, 476, 487, 487, 534, 534, 538, 538, 562, 562, 570, 570, 578, 578, 595, 595, 608, 608, 621, 621, 658, 658, 680, 680], "q = (0, 0, 1/2)": [91, 91, 100, 100, 106, 106, 126, 126, 132, 132, 152, 152, 208, 208, 250, 250, 266, 266, 271, 271, 284, 284, 307, 307, 330, 330, 347, 347, 360, 360, 371, 371, 434, 434, 464, 464, 490, 490, 493, 493, 527, 527, 545, 545, 557, 557, 572, 572, 594, 594, 604, 604, 604, 604, 611, 611, 669, 669, 687, 687], "q = (1/2, 1/2, 1/2)": [92, 92, 92, 92, 108, 108, 108, 108, 152, 152, 152, 152, 240, 240, 240, 240, 269, 269, 269, 269, 277, 277, 277, 277, 318, 318, 318, 318, 406, 406, 406, 406, 429, 429, 429, 429, 490, 490, 490, 490, 534, 534, 534, 534, 560, 560, 560, 560, 594, 594, 594, 594, 611, 611, 611, 611, 680, 680, 680, 680], "q = (1/2, 1/2, 0)": [95, 95, 95, 95, 112, 112, 112, 112, 147, 147, 147, 147, 244, 244, 244, 244, 270, 270, 270, 270, 287, 287, 287, 287, 315, 315, 315, 315, 394, 394, 394, 394, 433, 433, 433, 433, 506, 506, 506, 506, 539, 539, 539, 539, 576, 576, 576, 576, 589, 589, 589, 589, 600, 600, 600, 600, 689, 689, 689, 689], "q = (1/2, 0, 0)": [96, 96, 98, 98, 121, 121, 130, 130, 134, 134, 141, 141, 195, 195, 251, 251, 261, 261, 263, 263, 300, 300, 307, 307, 315, 315, 335, 335, 376, 376, 389, 389, 405, 405, 470, 470, 481, 481, 525, 525, 537, 537, 555, 555, 563, 563, 575, 575, 586, 586, 594, 594, 601, 601, 604, 604, 674, 674, 683, 683], "q = (0, 1/2, 1/2)": [100, 100, 108, 108, 114, 114, 121, 121, 131, 131, 138, 138, 246, 246, 251, 251, 257, 257, 278, 278, 283, 283, 288, 288, 312, 312, 349, 349, 370, 370, 376, 376, 441, 441, 451, 451, 486, 486, 504, 504, 532, 532, 539, 539, 564, 564, 567, 567, 594, 594, 595, 595, 603, 603, 622, 622, 685, 685, 687, 687]}, "dispersion_cm-1": {"(ζ, 0, 0)": {"ζ = 0": [0, 0, 0, 93, 110, 115, 131, 139, 145, 148, 159, 174, 189, 190, 198, 219, 232, 258, 293, 299, 308, 312, 323, 327, 343, 344, 352, 354, 359, 365, 374, 379, 397, 429, 446, 459, 481, 486, 518, 533, 537, 540, 543, 549, 554, 559, 568, 569, 580, 581, 592, 593, 596, 599, 603, 605, 659, 676, 686, 691], "ζ = 1/4*": [57, 57, 88, 97, 112, 115, 129, 134, 141, 143, 145, 162, 187, 208, 211, 232, 242, 248, 287, 290, 305, 307, 311, 322, 326, 332, 337, 350, 367, 372, 377, 390, 400, 418, 456, 459, 478, 507, 509, 534, 535, 540, 542, 554, 562, 565, 566, 569, 582, 588, 588, 592, 600, 601, 603, 605, 664, 677, 686, 687], "ζ = 1/2": [96, 96, 98, 98, 121, 121, 130, 130, 134, 134, 141, 141, 195, 195, 251, 251, 261, 261, 263, 263, 300, 300, 307, 307, 315, 315, 335, 335, 376, 376, 389, 389, 405, 405, 470, 470, 481, 481, 525, 525, 537, 537, 555, 555, 563, 563, 575, 575, 586, 586, 594, 594, 601, 601, 604, 604, 674, 674, 683, 683]}, "(0, ζ, 0)": {"ζ = 0": [0, 0, 0, 93, 110, 115, 129, 139, 145, 148, 159, 174, 190, 198, 217, 217, 229, 258, 293, 298, 308, 312, 323, 326, 343, 344, 354, 358, 365, 374, 379, 387, 392, 429, 446, 453, 459, 481, 518, 533, 535, 537, 542, 543, 549, 559, 560, 569, 580, 580, 581, 592, 596, 599, 605, 611, 659, 676, 686, 702], "ζ = 1/4*": [37, 44, 73, 91, 107, 110, 127, 133, 143, 151, 155, 169, 190, 196, 216, 216, 235, 275, 281, 298, 304, 309, 318, 324, 330, 348, 352, 362, 366, 371, 376, 386, 409, 438, 447, 451, 459, 474, 523, 534, 534, 536, 542, 545, 548, 562, 565, 568, 571, 578, 585, 591, 592, 602, 605, 606, 666, 682, 687, 700], "ζ = 1/2": [70, 70, 82, 82, 119, 119, 122, 122, 142, 142, 159, 159, 192, 192, 215, 215, 255, 255, 298, 298, 305, 305, 310, 310, 339, 339, 348, 348, 374, 374, 380, 380, 433, 433, 457, 457, 457, 457, 531, 531, 534, 534, 544, 544, 556, 556, 563, 563, 582, 582, 582, 582, 594, 594, 605, 605, 681, 681, 692, 692]}, "(0, 0, ζ)": {"ζ = 0": [0, 0, 0, 93, 110, 115, 129, 139, 145, 148, 159, 174, 189, 198, 217, 219, 227, 258, 293, 298, 308, 312, 326, 329, 343, 352, 354, 359, 361, 365, 374, 382, 392, 429, 446, 453, 459, 481, 518, 533, 535, 537, 540, 543, 554, 559, 566, 580, 580, 581, 587, 592, 599, 603, 605, 611, 659, 676, 680, 686], "ζ = 1/4*": [50, 61, 92, 99, 101, 119, 130, 135, 137, 139, 141, 167, 191, 224, 227, 232, 237, 244, 284, 288, 303, 307, 321, 326, 326, 346, 348, 354, 358, 361, 375, 378, 407, 439, 454, 458, 465, 477, 520, 524, 528, 535, 535, 541, 558, 562, 568, 568, 585, 591, 598, 599, 603, 604, 604, 613, 662, 677, 680, 689], "ζ = 1/2": [91, 91, 100, 100, 106, 106, 126, 126, 132, 132, 152, 152, 208, 208, 250, 250, 266, 266, 271, 271, 284, 284, 307, 307, 330, 330, 347, 347, 360, 360, 371, 371, 434, 434, 464, 464, 490, 490, 493, 493, 527, 527, 545, 545, 557, 557, 572, 572, 594, 594, 604, 604, 604, 604, 611, 611, 669, 669, 687, 687]}}, "density_of_states": {"bin_width_cm-1": 40, "percent_of_modes": [0, 1, 10, 8, 1, 5, 7, 9, 5, 6, 4, 5, 4, 10, 12, 6, 2, 4]}, "mean_frequency_cm-1": 385, "mean_frequency_by_element_cm-1": {"Tm": 141, "Co": 333, "O": 483}, "debye_temperature_of_the_mean_frequency_K": 738, "widest_gap_cm-1": 36, "branch_groups": [{"branches": 12, "range_cm-1": [0, 174], "kinetic_energy_percent": {"Tm": 87}}, {"branches": 44, "range_cm-1": [187, 622], "kinetic_energy_percent": {"O": 72, "Co": 25}}, {"branches": 4, "range_cm-1": [658, 702], "kinetic_energy_percent": {"O": 93}}], "zero_point_energy_meV_per_atom": 71.5, "vibrational_free_energy_meV_per_atom": {"50 K": 71, "100 K": 70, "200 K": 63, "298 K": 48, "600 K": -31, "1000 K": -191}, "vibrational_entropy_J_per_K_mol_atoms": {"50 K": 1.0, "100 K": 3.9, "200 K": 10.8, "298 K": 17.3, "600 K": 32.0, "1000 K": 44.1}, "isochoric_heat_capacity_J_per_K_mol_atoms": {"50 K": 2.4, "100 K": 6.5, "200 K": 14.0, "298 K": 18.4, "600 K": 22.9, "1000 K": 24.2}, "isochoric_specific_heat_at_298_K_J_per_g_K": 0.333, "mean_on_site_force_constant_N_per_m": {"Tm": 255, "Co": 444, "O": 239}, "rms_displacement_along_one_axis_at_298_K_Å": {"Tm": 0.059, "Co": 0.049, "O": 0.066}, "rms_displacement_along_one_axis_at_0_K_Å": {"Tm": 0.029, "Co": 0.032, "O": 0.05}, "rms_displacement_by_axis_at_298_K_Å": {"Tm": {"a": 0.055, "b": 0.06, "c": 0.061}, "Co": {"a": 0.049, "b": 0.048, "c": 0.05}, "O": {"a": 0.065, "b": 0.067, "c": 0.066}}}, "structure": {"cell": {"a": 5.397, "b": 7.281, "c": 5.057}, "sites": [["Tm", "4c", 0.0756, 0.25, 0.4783], ["Co", "4a", 0, 0, 0], ["O", "4c", 0.468, 0.25, 0.6068], ["O", "8d", 0.1968, 0.553, 0.6901]], "relaxed_in": "r²SCAN+U (U = 2.3 eV on Co)", "starting_structure": "a measured one from the Crystallography Open Database"}, "ground_state": {"method": "r²SCAN+U", "program": "our DFT code", "energy_above_hull_meV_per_atom": 1, "magnetic_order_without_4f_moments": "none"}, "notes_on_the_results": {"notes": ["The zone's boundary is listed only where a wave doubles the cell. The softest mode there has 72% of its kinetic energy on Tm, 15% on Co and 13% on O, and moves the atoms mostly along c. Tm moves furthest."]}, "run_times": {"this_property": ["Our DFT code, r²SCAN+U single point (20 atoms, 192 k-points): 48 s on 4 vCPUs (Intel Xeon).", "Our DFT code, r²SCAN+U single point, 80 runs: from 13 s (20 atoms, 192 k-points) to 2.4 min (40 atoms, 96 k-points) on 16 vCPUs, summing to 77 min.", "Our DFT code, r²SCAN+U DFPT permittivity and Born charges with their ground state (20 atoms, 72 k-points, 288-point k-mesh for the field's response in a reduced basis): 8.2 min on 16 vCPUs (Intel Xeon).", "phonopy, phonon spectrum and thermal properties from given force constants (20 atoms): 5 s on 4 vCPUs (AMD EPYC).", "phonopy, phonon density of states from given force constants (20 atoms): 3 s on 4 vCPUs (AMD EPYC).", "phonopy, phonon dispersion from given force constants (20 atoms): 3 s on 4 vCPUs (AMD EPYC).", "Together these used 23 vCPU-hours."]}}